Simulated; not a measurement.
{"formula": "SiC", "space_group": "P6_3mc", "property": "a dopant's or impurity's charge states, levels and formation energy", "of": {"defect": "Y on C's site", "site": ["C", "2a", 0, 0, 0.1874]}, "series": ["Guests on C's site in SiC (P6_3mc)", "Y on C's site in different crystals"], "results": {"r²SCAN": {"method": {"name": "r²SCAN supercell at one k-point, searched from several starting structures in PBEsol, corrected for its size, and set against HSE06's band edges, with the energies of the states that are stable or nearly so from a larger supercell of 184 atoms", "program": "VASP 6.6.1 for the supercells and the alignment of the band edges, and our DFT code for the host's permittivities, gap in HSE06 and competing phases, with our own scripts for the search, the relaxations and the size correction", "known_error": "As it's run here, 23 levels of single acceptors were 0.20 eV from measured ones on average, or 48% of their mean depth, and mostly too deep. It gave no value for 1 more, which may be the harder ones. The tests of the method as it's run here weren't blind: the calculation, and our rules for which values count, were refined after results on those cases had been seen, though nothing was fitted to them. With earlier builds and no larger supercell, a blind test missed our pass mark on 15 acceptors, whose depths were 0.20 eV from measured ones on average (75% of the mean depth), and mostly too large. Formation energies were checked only for 8 interstitial 3d metals in Si, and were 0.43 eV (16%) from measured ones on average, and mostly too low.", "formation_energies": "They are VASP's, all lowered by 0.06 eV, which is our DFT code's difference from it on single points at a charge of +2, each with its own elements. That is because VASP's PAW files here are lighter."}, "values": {"host_band_gap_in_HSE06_eV": 3.14, "stable_charges": [5, 4, 3, 2, 1, -1], "further_charges_may_be_stable": true, "transition_levels": [{"charges": "+5/+4", "above_valence_band_eV": 0.03, "below_conduction_band_eV": 3.1}, {"charges": "+4/+3", "above_valence_band_eV": 0.63, "below_conduction_band_eV": 2.5}, {"charges": "+3/+2", "above_valence_band_eV": 1.27, "below_conduction_band_eV": 1.87}, {"charges": "+2/+1", "above_valence_band_eV": 2.1, "below_conduction_band_eV": 1.04}, {"charges": "+1/-1", "above_valence_band_eV": 2.61, "below_conduction_band_eV": 0.53}], "formation_energy_with_fermi_level_at_valence_band_top_eV": {"+5": 5.44, "+4": 5.47, "+3": 6.1, "+2": 7.38, "+1": 9.47, "0": 12.09, "-1": 14.69}, "formation_energy_with_fermi_level_in_mid_gap_eV": 10.51, "growth_for_these_energies": {"favours_the_defect": "most", "chemical_potentials_from_elements_at_0_K_eV": {"Y": -1.62, "C": -0.4}, "in_equilibrium_with": ["solid YSi from the Materials Project"]}, "unpaired_electrons": {"+5": 0, "+4": 1, "+3": 0, "+2": 1, "+1": 0, "-1": 0}, "capture_of_a_carrier": {"charge_before": -1, "captures": "hole", "zero_phonon_line_eV": 2.61, "relaxation_energy_eV": 0.26, "mean_phonon_energy_meV": 73, "huang_rhys_factor": 3.6, "classical_barrier_to_nonradiative_capture_eV": 5.24, "emission_peak_if_radiative_eV": 2.34, "emission_width_at_300_K_eV": 0.35}}, "bader_charges": {"method": "Bader's partition of r²SCAN's density in our DFT code, on VASP's structures and spins, in units of e. They are usually much smaller than formal charges.", "by_the_cell's_charge": {"+5": {"guest": 1.8, "atom_that_it_replaces": -2.89, "nearest_neighbours": [{"element": "Si", "count": 6, "mean_charge": 2.6, "in_the_perfect_crystal": 2.89}, {"element": "C", "count": 4, "mean_charge": -2.87, "in_the_perfect_crystal": -2.89}]}, "+4": {"guest": 1.69, "atom_that_it_replaces": -2.89, "nearest_neighbours": [{"element": "Si", "count": 6, "mean_charge": 2.54, "in_the_perfect_crystal": 2.89}, {"element": "C", "count": 4, "mean_charge": -2.88, "in_the_perfect_crystal": -2.89}]}, "+3": {"guest": 1.37, "atom_that_it_replaces": -2.89, "nearest_neighbours": [{"element": "Si", "count": 6, "mean_charge": 2.49, "in_the_perfect_crystal": 2.89}, {"element": "C", "count": 4, "mean_charge": -2.87, "in_the_perfect_crystal": -2.89}]}, "+2": {"guest": 1.29, "atom_that_it_replaces": -2.89, "nearest_neighbours": [{"element": "Si", "count": 4, "mean_charge": 2.19, "in_the_perfect_crystal": 2.89}, {"element": "C", "count": 4, "mean_charge": -2.87, "in_the_perfect_crystal": -2.89}]}, "+1": {"guest": 1.22, "atom_that_it_replaces": -2.89, "nearest_neighbours": [{"element": "Si", "count": 5, "mean_charge": 2.23, "in_the_perfect_crystal": 2.89}, {"element": "C", "count": 3, "mean_charge": -2.88, "in_the_perfect_crystal": -2.89}]}, "−1": {"guest": 1.41, "atom_that_it_replaces": -2.89, "nearest_neighbours": [{"element": "Si", "count": 5, "mean_charge": 1.96, "in_the_perfect_crystal": 2.89}, {"element": "C", "count": 5, "mean_charge": -2.9, "in_the_perfect_crystal": -2.89}]}}}, "second_code": {"method": "Our DFT code repeated the stable states in r²SCAN as single points on VASP's structures and spins, with its own PAW files and its own energies of the elements. It then searched each for a lower electronic state, with the spin free and the atoms held. The structures, the band edges, any change in a larger supercell and any hydrogen-like estimate are taken from the first calculation, so those aren't checked.", "levels_above_valence_band": {"(+5/+4)": {"VASP_eV": 0.03, "dft_eV": 0.07, "difference_as_percent_of_the_gap": 1.3}, "(+4/+3)": {"VASP_eV": 0.63, "dft_eV": 0.65, "difference_as_percent_of_the_gap": 0.6}, "(+3/+2)": {"VASP_eV": 1.27, "dft_eV": 1.29, "difference_as_percent_of_the_gap": 0.6}, "(+2/+1)": {"VASP_eV": 2.1, "dft_eV": 2.1, "difference_as_percent_of_the_gap": 0.0}, "(+1/−1)": {"VASP_eV": 2.61, "dft_eV": 2.61, "difference_as_percent_of_the_gap": -0.1}}, "formation_energy_from_the_elements_in_mid_gap": {"VASP_eV": 9.35, "dft_eV": 9.29, "difference_as_percent": -0.6}, "search_by_charge": {"+5": "It found no state more than 0.05 eV lower.", "+4": "It found no state more than 0.05 eV lower.", "+3": "It found no state more than 0.05 eV lower.", "+2": "It found no state more than 0.05 eV lower.", "+1": "It found no state more than 0.05 eV lower.", "−1": "It found no state more than 0.05 eV lower."}}, "g0w0": {"method": "Our DFT code ran G₀W₀ from r²SCAN, without spin–orbit coupling, on the host's own cell, with a k-mesh of 6×6×2, and on the defect's closed shells, with the supercell's 96 sites and one k-point. A closed shell's quasiparticle gives the level with the atoms held, and our own code corrects that for the cell's size, taking its charge as a point. VASP's energy of the relaxation that follows is added where an electron leaves, and subtracted where one arrives. A level that takes several electrons at once is the mean of its steps. These levels weren't converged in the cell's size or checked against measurements, and a d or f level can depend strongly on the functional from which G₀W₀ starts.", "host's_gap_eV": 3.47, "levels": {"(+5/+4)": {"r²SCAN's_level_as_percent_of_HSE06's_gap": 1, "G₀W₀'s_level_above_its_valence_band_eV": -0.04, "as_percent_of_its_gap": -1, "steps": [{"from_charge": 5, "to_charge": 4, "G₀W₀'s_level_with_the_atoms_held_eV": 0.21, "r²SCAN's_relaxation_energy_eV": 0.26, "change_in_a_larger_supercell_eV": 0.01}]}, "(+4/+3)": {"r²SCAN's_level_as_percent_of_HSE06's_gap": 20, "G₀W₀'s_level_above_its_valence_band_eV": 0.61, "as_percent_of_its_gap": 18, "steps": [{"from_charge": 3, "to_charge": 4, "G₀W₀'s_level_with_the_atoms_held_eV": 0.09, "r²SCAN's_relaxation_energy_eV": 0.43, "change_in_a_larger_supercell_eV": 0.09}]}, "(+3/+2)": {"r²SCAN's_level_as_percent_of_HSE06's_gap": 40, "G₀W₀'s_level_above_its_valence_band_eV": 1.34, "as_percent_of_its_gap": 39, "steps": [{"from_charge": 3, "to_charge": 2, "G₀W₀'s_level_with_the_atoms_held_eV": 1.7, "r²SCAN's_relaxation_energy_eV": 0.39, "change_in_a_larger_supercell_eV": 0.03}]}, "(+2/+1)": {"r²SCAN's_level_as_percent_of_HSE06's_gap": 67, "G₀W₀'s_level_above_its_valence_band_eV": 2.15, "as_percent_of_its_gap": 62, "steps": [{"from_charge": 1, "to_charge": 2, "G₀W₀'s_level_with_the_atoms_held_eV": 1.67, "r²SCAN's_relaxation_energy_eV": 0.34, "change_in_a_larger_supercell_eV": 0.14}]}}}}, "HSE06": {"method": {"name": "HSE06 supercell at one k-point, with the atoms relaxed from where r²SCAN left them after a search in PBEsol, and corrected for its size, with r²SCAN's changes of energy in a larger supercell of 184 atoms", "program": "Our DFT code, after the semilocal runs in VASP 6.6.1, with our own scripts for the search, the relaxations and the size correction", "known_error": "As it's run here, 22 levels of single acceptors were 0.12 eV from measured ones on average, or 29% of their mean depth. It gave no value for 2 more, which may be the harder ones. The tests of the method as it's run here weren't blind: the calculation, and our rules for which values count, were refined after results on those cases had been seen, though nothing was fitted to them."}, "values": {"host_band_gap_eV": 3.14, "stable_charges": [5, 4, 3, 2, 1, -1], "further_charges_may_be_stable": true, "transition_levels": [{"charges": "+5/+4", "above_valence_band_eV": 0.02, "below_conduction_band_eV": 3.12}, {"charges": "+4/+3", "above_valence_band_eV": 0.5, "below_conduction_band_eV": 2.64}, {"charges": "+3/+2", "above_valence_band_eV": 1.22, "below_conduction_band_eV": 1.92}, {"charges": "+2/+1", "above_valence_band_eV": 1.96, "below_conduction_band_eV": 1.18}, {"charges": "+1/-1", "above_valence_band_eV": 2.54, "below_conduction_band_eV": 0.6}]}}, "DD-RSH-CAM": {"method": {"name": "DD-RSH-CAM supercell at one k-point, with the atoms relaxed from where r²SCAN left them after a search in PBEsol, and corrected for its size, with r²SCAN's changes of energy in a larger supercell of 184 atoms", "program": "Our DFT code, after the semilocal runs in VASP 6.6.1, with our own scripts for the search, the relaxations and the size correction", "known_error": "As it's run here, 20 levels of single acceptors were 0.53 eV from measured ones on average, or 122% of their mean depth, and mostly too deep. We count that as a miss. It gave no value for 4 more, which may be the harder ones. The tests of the method as it's run here weren't blind: the calculation, and our rules for which values count, were refined after results on those cases had been seen, though nothing was fitted to them."}, "values": {"host_band_gap_eV": 3.34, "stable_charges": [5, 4, 3, 2, 1, -1], "further_charges_may_be_stable": true, "transition_levels": [{"charges": "+5/+4", "above_valence_band_eV": 0.14, "below_conduction_band_eV": 3.2}, {"charges": "+4/+3", "above_valence_band_eV": 0.63, "below_conduction_band_eV": 2.71}, {"charges": "+3/+2", "above_valence_band_eV": 1.36, "below_conduction_band_eV": 1.98}, {"charges": "+2/+1", "above_valence_band_eV": 2.08, "below_conduction_band_eV": 1.26}, {"charges": "+1/-1", "above_valence_band_eV": 2.66, "below_conduction_band_eV": 0.68}]}}}, "agreement": "The functionals r²SCAN, HSE06 and DD-RSH-CAM agree that this defect can turn positive (a donor level) or negative (an acceptor level), and that it is stable at a charge of +5, +4, +3, +2, +1 and −1. A level counts here however deep it is, and needn't dope the crystal. Further charges may be stable in each. Of the levels that can be compared, (+2/+1) differs most: r²SCAN, HSE06 and DD-RSH-CAM put it 67%, 62% and 62% of the way up their gaps, and differ by 5% of the gap. These results aren't independent: the hybrids start from r²SCAN's structures and spins, or from each other's, and try no other charge, and r²SCAN takes HSE06's band edges.", "formation_energy_from_the_elements_in_mid_gap": {"about": "The guest comes from its element at 0 K, and any atom that it replaces returns to its own, so no compound limits their chemical potentials. The Fermi level is in the middle of HSE06's gap, and each method has its own lowest charge there. The elements have r²SCAN's structures and magnetic orders in each method, but for weak moments and moves worth under 0.05 eV, and any change that r²SCAN found in a larger supercell is added in each. Unless it's noted otherwise, the r²SCAN and rev-vdW-DF2 values are VASP's, shifted by our DFT code's difference from it on single points in r²SCAN. The HSE06 value comes from the same code and supercells as its levels, with no dispersion forces. The rev-vdW-DF2 value comes from single points in VASP on r²SCAN's structures and spins, at each charge within 0.5 eV of the lowest in r²SCAN. HSE06's and rev-vdW-DF2's formation energies haven't been checked against measurements. HSE06's value rests on elemental Y, and a hybrid is poorly suited to a metal with partly filled d bands.", "r²SCAN": {"program": "VASP, shifted towards our DFT code", "charge": 2, "energy_eV": 9.29}, "HSE06": {"program": "our DFT code", "charge": 2, "energy_eV": 9.32, "by_charge_with_fermi_level_at_valence_band_top_eV": {"+5": 4.45, "+4": 4.46, "+3": 4.96, "+2": 6.18, "+1": 8.14, "−1": 13.22}}, "rev-vdW-DF2": {"program": "VASP, shifted towards our DFT code", "charge": 2, "energy_eV": 9.1}, "agreement": {"on_the_sign": "they agree", "spread_eV": 0.22, "spread_as_percent_of_the_mean_size": 2}}, "explaining_quantities": {"about": "These are for the first supercell, and the charges that came out stable, except those whose energy is only an estimate. Each functional relaxes from the last one's structure, and stops once it's predicted to gain under 8 meV more (16 in r²SCAN, after its first step), so distances may be a few hundredths of an Å off its own minimum, or still the last one's. One k-point can split bonds that should be equal, by as much as 6% for a soft centre in a narrow gap, and so a splitting of that size doesn't show a real distortion. A guest's move off its site may be false too. Orbitals are Kohn–Sham ones at the supercell's one k-point, which misses the band edges, and count from that functional's own valence-band top with no correction for the cell's charge, so they aren't transition levels. The nearest atoms needn't all be bonded.", "host_band_edges_on_r²SCAN's_structure_with_the_mean_potentials_aligned": {"r²SCAN": {"valence_band_top_eV": 0.0, "conduction_band_bottom_eV": 2.61}, "HSE06": {"valence_band_top_eV": -0.48, "conduction_band_bottom_eV": 2.66}}, "host_static_permittivity_in_r²SCAN_principal_values": [9.8, 9.8, 10.4], "r²SCAN": {"moments_and_shares": "within VASP's atomic spheres", "nearest_atoms_of_the_replaced_atom_Å": {"Si": [1.89, 1.89, 1.89, 1.89]}, "by_charge": {"+5": {"nearest_atoms_Å": {"C": [2.5, 2.5, 2.51, 2.51, 3.11, 3.11], "Si": [2.59, 2.59, 2.78, 2.78, 2.85, 2.85]}, "guest_off_its_site_Å": 1.01, "largest_move_of_a_host_atom_Å": 1.13, "the_cell's_moment_μB": 0, "highest_filled_orbital": {"eV": -0.3, "percent_on_the_guest": 15}, "lowest_empty_orbital": {"eV": 1.06, "percent_on_the_guest": 21}}, "+4": {"nearest_atoms_Å": {"C": [2.49, 2.49, 2.53, 2.54], "Si": [2.51, 2.54, 2.78, 2.78, 2.85, 2.85]}, "guest_off_its_site_Å": 1.0, "largest_move_of_a_host_atom_Å": 1.14, "the_cell's_moment_μB": 1, "moment_on_the_guest_μB": 0.18, "highest_filled_orbital": {"eV": 0.67, "percent_on_the_guest": 25}, "lowest_empty_orbital": {"eV": 1.6, "percent_on_the_guest": 40}}, "+3": {"nearest_atoms_Å": {"Si": [2.37, 2.39, 2.73, 2.74, 2.87, 2.87], "C": [2.42, 2.43, 2.71, 2.71]}, "guest_off_its_site_Å": 1.0, "largest_move_of_a_host_atom_Å": 1.21, "the_cell's_moment_μB": 0, "highest_filled_orbital": {"eV": 0.86, "percent_on_the_guest": 48}, "lowest_empty_orbital": {"eV": 1.81, "percent_on_the_guest": 37}}, "+2": {"nearest_atoms_Å": {"Si": [2.34, 2.38, 2.67, 2.68, 2.88, 2.88], "C": [2.45, 2.45, 2.73, 2.73]}, "guest_off_its_site_Å": 0.97, "largest_move_of_a_host_atom_Å": 1.17, "the_cell's_moment_μB": 1, "moment_on_the_guest_μB": 0.28, "highest_filled_orbital": {"eV": 1.39, "percent_on_the_guest": 38}, "lowest_empty_orbital": {"eV": 2.37, "percent_on_the_guest": 39}}, "+1": {"nearest_atoms_Å": {"Si": [2.36, 2.37, 2.56, 2.67, 2.82], "C": [2.4, 2.59, 2.64, 2.88]}, "guest_off_its_site_Å": 0.95, "largest_move_of_a_host_atom_Å": 1.15, "the_cell's_moment_μB": 0, "highest_filled_orbital": {"eV": 1.78, "percent_on_the_guest": 42}, "lowest_empty_orbital": {"eV": 2.69, "percent_on_the_guest": 6}}, "-1": {"nearest_atoms_Å": {"C": [2.42, 2.43, 2.8, 2.82, 2.82], "Si": [2.51, 2.53, 2.53, 2.73, 2.77]}, "guest_off_its_site_Å": 0.94, "largest_move_of_a_host_atom_Å": 1.0, "the_cell's_moment_μB": 0, "highest_filled_orbital": {"eV": 1.92, "percent_on_the_guest": 13}, "lowest_empty_orbital": {"eV": 2.85, "percent_on_the_guest": 4}}}}, "HSE06": {"moments_and_shares": "Hirshfeld's and Voronoi's, in our DFT code", "nearest_atoms_of_the_replaced_atom_Å": {"Si": [1.89, 1.89, 1.89, 1.89]}, "by_charge": {"+5": {"nearest_atoms_Å": {"C": [2.48, 2.48, 2.49, 2.5], "Si": [2.57, 2.58, 2.79, 2.79, 2.83, 2.83]}, "guest_off_its_site_Å": 1.03, "largest_move_of_a_host_atom_Å": 1.12, "the_cell's_moment_μB": 0, "highest_filled_orbital": {"eV": -0.27, "percent_on_the_guest": 8}, "lowest_empty_orbital": {"eV": 1.67, "percent_on_the_guest": 10}}, "+4": {"nearest_atoms_Å": {"C": [2.46, 2.46, 2.53, 2.53], "Si": [2.52, 2.52, 2.79, 2.79, 2.83, 2.83]}, "guest_off_its_site_Å": 1.02, "largest_move_of_a_host_atom_Å": 1.14, "the_cell's_moment_μB": 1, "moment_on_the_guest_μB": 0.16, "highest_filled_orbital": {"eV": 0.94, "percent_on_the_guest": 12}, "lowest_empty_orbital": {"eV": 2.14, "percent_on_the_guest": 17}}, "+3": {"nearest_atoms_Å": {"Si": [2.36, 2.37, 2.74, 2.74, 2.86, 2.86], "C": [2.42, 2.42, 2.7, 2.7]}, "guest_off_its_site_Å": 1.01, "largest_move_of_a_host_atom_Å": 1.2, "the_cell's_moment_μB": 0, "highest_filled_orbital": {"eV": 0.95, "percent_on_the_guest": 23}, "lowest_empty_orbital": {"eV": 2.48, "percent_on_the_guest": 18}}, "+2": {"nearest_atoms_Å": {"Si": [2.36, 2.37, 2.67, 2.67, 2.86, 2.87], "C": [2.44, 2.44, 2.69, 2.7]}, "guest_off_its_site_Å": 0.98, "largest_move_of_a_host_atom_Å": 1.18, "the_cell's_moment_μB": 1, "moment_on_the_guest_μB": 0.24, "highest_filled_orbital": {"eV": 1.53, "percent_on_the_guest": 18}, "lowest_empty_orbital": {"eV": 2.91, "percent_on_the_guest": 18}}, "+1": {"nearest_atoms_Å": {"Si": [2.36, 2.37, 2.55, 2.66, 2.8], "C": [2.39, 2.58, 2.6, 2.85]}, "guest_off_its_site_Å": 0.96, "largest_move_of_a_host_atom_Å": 1.16, "the_cell's_moment_μB": 0, "highest_filled_orbital": {"eV": 1.87, "percent_on_the_guest": 20}, "lowest_empty_orbital": {"eV": 3.23, "percent_on_the_guest": 1}}, "-1": {"nearest_atoms_Å": {"C": [2.41, 2.41, 2.8, 2.81, 2.82], "Si": [2.52, 2.53, 2.54, 2.71, 2.77]}, "guest_off_its_site_Å": 0.94, "largest_move_of_a_host_atom_Å": 1.02, "the_cell's_moment_μB": 0, "highest_filled_orbital": {"eV": 2.09, "percent_on_the_guest": 4}, "lowest_empty_orbital": {"eV": 3.39, "percent_on_the_guest": 1}}}}, "DD-RSH-CAM": {"moments_and_shares": "Hirshfeld's and Voronoi's, in our DFT code", "nearest_atoms_of_the_replaced_atom_Å": {"Si": [1.89, 1.89, 1.89, 1.89]}, "by_charge": {"+5": {"nearest_atoms_Å": {"C": [2.47, 2.48, 2.49, 2.5], "Si": [2.56, 2.58, 2.79, 2.8, 2.83, 2.83]}, "guest_off_its_site_Å": 1.03, "largest_move_of_a_host_atom_Å": 1.12, "the_cell's_moment_μB": 0, "highest_filled_orbital": {"eV": -0.26, "percent_on_the_guest": 8}, "lowest_empty_orbital": {"eV": 1.91, "percent_on_the_guest": 10}}, "+4": {"nearest_atoms_Å": {"C": [2.46, 2.46, 2.53, 2.53], "Si": [2.52, 2.52, 2.8, 2.8, 2.83, 2.83]}, "guest_off_its_site_Å": 1.02, "largest_move_of_a_host_atom_Å": 1.14, "the_cell's_moment_μB": 1, "moment_on_the_guest_μB": 0.15, "highest_filled_orbital": {"eV": 0.94, "percent_on_the_guest": 12}, "lowest_empty_orbital": {"eV": 2.38, "percent_on_the_guest": 16}}, "+3": {"nearest_atoms_Å": {"Si": [2.36, 2.37, 2.74, 2.74, 2.86, 2.86], "C": [2.42, 2.42, 2.7, 2.7]}, "guest_off_its_site_Å": 1.01, "largest_move_of_a_host_atom_Å": 1.2, "the_cell's_moment_μB": 0, "highest_filled_orbital": {"eV": 0.96, "percent_on_the_guest": 23}, "lowest_empty_orbital": {"eV": 2.74, "percent_on_the_guest": 18}}, "+2": {"nearest_atoms_Å": {"Si": [2.36, 2.38, 2.67, 2.67, 2.86, 2.87], "C": [2.44, 2.45, 2.7, 2.71]}, "guest_off_its_site_Å": 0.98, "largest_move_of_a_host_atom_Å": 1.18, "the_cell's_moment_μB": 1, "moment_on_the_guest_μB": 0.24, "highest_filled_orbital": {"eV": 1.55, "percent_on_the_guest": 18}, "lowest_empty_orbital": {"eV": 3.15, "percent_on_the_guest": 18}}, "+1": {"nearest_atoms_Å": {"Si": [2.35, 2.37, 2.55, 2.65, 2.82], "C": [2.41, 2.58, 2.64, 2.86]}, "guest_off_its_site_Å": 0.94, "largest_move_of_a_host_atom_Å": 1.15, "the_cell's_moment_μB": 0, "highest_filled_orbital": {"eV": 1.87, "percent_on_the_guest": 20}, "lowest_empty_orbital": {"eV": 3.43, "percent_on_the_guest": 1}}, "-1": {"nearest_atoms_Å": {"C": [2.41, 2.41, 2.8, 2.81, 2.82], "Si": [2.52, 2.53, 2.54, 2.72, 2.76]}, "guest_off_its_site_Å": 0.95, "largest_move_of_a_host_atom_Å": 1.02, "the_cell's_moment_μB": 0, "highest_filled_orbital": {"eV": 2.1, "percent_on_the_guest": 4}, "lowest_empty_orbital": {"eV": 3.6, "percent_on_the_guest": 1}}}}}, "structure": {"host": {"relaxed_in": "r²SCAN", "relaxed_by": "our DFT code", "cell": {"a": 3.078, "c": 10.077}, "sites": [["Si", "2a", 0, 0, 0], ["Si", "2b", "1/3", "2/3", 0.2501], ["C", "2a", 0, 0, 0.1874], ["C", "2b", "1/3", "2/3", 0.4381]], "starting_structure": "a calculated one from the Alexandria database"}, "defect_in_r²SCAN": {"supercell_vectors_Å": [[0.0, 0.0, 10.077], [9.233, 5.331, 0.0], [0.0, 10.662, 0.0]], "the_16_nearest_atoms_from_the_guest_by_charge_Å": {"+5": [["C", -0.85, 1.27, -1.97], ["C", 0.68, -1.38, -1.97], ["C", -2.41, 0.37, 0.58], ["C", -0.89, -2.27, 0.58], ["Si", 0.76, 0.44, -2.43], ["Si", -1.7, -0.98, 1.69], ["Si", 0.85, 2.28, 1.35], ["Si", 2.4, -0.41, 1.35], ["Si", -2.47, 0.38, -1.37], ["Si", -0.91, -2.33, -1.37], ["C", 2.17, -2.15, 0.58], ["C", -0.78, 2.96, 0.58], ["C", 2.28, 1.32, -1.97], ["C", -0.85, -0.49, 3.21], ["C", -2.4, -1.38, -1.95], ["Si", 2.25, -2.24, -1.32]], "+4": [["C", 0.65, -1.4, -1.95], ["C", -0.89, 1.27, -1.95], ["Si", -1.62, -0.93, 1.67], ["C", -0.89, -2.29, 0.6], ["C", -2.43, 0.38, 0.6], ["Si", 0.73, 0.42, -2.4], ["Si", 0.81, 2.26, 1.39], ["Si", 2.36, -0.43, 1.4], ["Si", -0.93, -2.34, -1.33], ["Si", -2.49, 0.36, -1.33], ["C", 2.15, -2.18, 0.63], ["C", -0.81, 2.95, 0.62], ["C", 2.25, 1.3, -1.93], ["C", -2.43, -1.4, -1.9], ["Si", 2.22, -2.26, -1.28], ["Si", -0.85, 3.06, -1.28]], "+3": [["Si", 0.55, 0.32, -2.28], ["Si", -1.34, -0.77, 1.82], ["C", 0.5, -1.52, -1.82], ["C", -1.07, 1.19, -1.82], ["C", -2.57, 0.28, 0.82], ["C", -1.05, -2.36, 0.82], ["Si", 0.64, 2.13, 1.59], ["Si", 2.17, -0.51, 1.59], ["Si", -1.08, -2.41, -1.11], ["Si", -2.63, 0.27, -1.11], ["C", 2.07, 1.2, -1.75], ["C", 1.98, -2.26, 0.81], ["C", -0.97, 2.85, 0.81], ["Si", 2.05, -2.36, -1.1], ["Si", -1.02, 2.96, -1.1], ["C", -2.59, -1.49, -1.71]], "+2": [["Si", 0.53, 0.3, -2.26], ["Si", -1.35, -0.79, 1.8], ["C", -1.09, 1.19, -1.84], ["C", 0.49, -1.55, -1.84], ["Si", 0.57, 2.12, 1.53], ["Si", 2.12, -0.58, 1.53], ["C", -2.59, 0.26, 0.8], ["C", -1.06, -2.39, 0.8], ["Si", -2.64, 0.26, -1.13], ["Si", -1.09, -2.42, -1.12], ["C", 2.07, 1.19, -1.77], ["C", -1.04, 2.92, 0.79], ["C", 2.01, -2.37, 0.79], ["Si", -1.04, 2.96, -1.1], ["Si", 2.04, -2.39, -1.1], ["C", -2.6, -1.51, -1.73]], "+1": [["Si", -0.38, 0.46, -2.28], ["Si", 1.48, -0.57, 1.76], ["C", -0.34, -1.41, -1.91], ["Si", -2.01, -0.4, 1.53], ["C", 1.22, 1.36, -1.84], ["C", 1.22, -2.21, 0.77], ["Si", -0.32, 2.24, 1.41], ["Si", 1.24, -2.25, -1.16], ["C", 2.74, 0.46, 0.77], ["C", -1.92, 1.35, -1.81], ["C", -1.87, -2.19, 0.75], ["Si", 2.75, 0.43, -1.14], ["Si", -1.9, -2.23, -1.15], ["Si", -0.34, -3.09, 1.4], ["C", 1.24, 3.18, 0.77], ["Si", 1.19, 3.13, -1.11]], "-1": [["C", 1.54, -1.86, -0.21], ["C", -1.56, -1.85, -0.21], ["Si", 2.36, -0.43, 0.74], ["Si", -2.38, -0.42, 0.74], ["Si", -0.02, 1.09, -2.28], ["Si", -0.02, 2.69, 0.45], ["Si", -0.01, -2.73, 0.46], ["C", 1.53, 0.01, 2.35], ["C", -0.01, -0.83, -2.69], ["C", -1.57, 0.01, 2.35], ["Si", -0.02, 0.97, 2.91], ["Si", 1.54, -1.76, -2.1], ["Si", -1.56, -1.76, -2.1], ["C", 3.09, 0.95, -0.26], ["C", -3.13, 0.94, -0.26], ["C", -0.02, -2.64, 2.35]]}}}, "notes": {"on all the methods": ["Charges from +5 to −1 were calculated, in a supercell of 96 atoms whose images lie 10.1 Å apart. There, at one mean-value k-point, away from Γ, VASP relaxed 162 defect structures with PBEsol, and then, with r²SCAN, the best at each charge that the defect held. A relaxation stops, often at its first step in the second functional, once it is predicted to gain under 4 meV more in the first or 8 meV in the second (16 after its first step), and that gain is counted. One that runs out of steps may have up to 50 meV left. The size correction (after Kumagai and Oba) uses a static permittivity of 9.8 to 10.4 by axis. Of the structures in PBEsol, 84 began from random distortions on the reported site, at charges of +5, +4, +3, +2, +1, 0 and −1. Where PBEsol left other forms near the best there, the lowest few were relaxed in r²SCAN too. That stage, with its finds carried to nearby charges, lowered the first supercell's own state by 0.10 eV at +1. Since the first supercell's size can decide between close structures, one more of them, at a charge of +1, was relaxed in r²SCAN in a larger one too. No clearly lower state came of that. Each of two sites of C had its own search through the charges. The numbers here are for the site C1, on which the defect costs least in r²SCAN, to within 0.05 eV, at a charge of +1.", "The levels on the other site are only for information, and are from r²SCAN's energies in the first supercell, counted from HSE06's valence-band top. On C2 it costs 0.74 eV more in mid-gap, and has (+3/+2) at 1.04 eV; (+2/+1) at 1.78 eV; (+1/0) at 2.22 eV; (0/−1) at 2.37 eV.", "No charge more positive than +5 was calculated, though it may reach one, so a level may be missing, and the formation energy too high.", "Only the nearest neighbours are listed, so longer bonds may be left out.", "An element's sites are numbered in the order in which the structure lists them.", "Every value leaves out spin–orbit coupling, which in r²SCAN hardly changes the host's gap.", "The host was relaxed with its symmetry kept. On a coarser k-mesh that both codes took, VASP's gap with the supercell's PAW files differs from our DFT code's in HSE06 by +0.004 eV (+0.1%), and in DD-RSH-CAM by +0.027 eV (+0.8%).", "DD-RSH-CAM's share of exact exchange comes from the electronic permittivity in r²SCAN, and wasn't made self-consistent. Fitted to the screening in the random-phase approximation on r²SCAN's bands, its inverse range is 1.45 Å⁻¹.", "The search can still miss a lower structure. In 91 settled defects of a random sample, twelve further random starting structures at each charge that they held lowered the least energy at some Fermi level by over 0.1 eV in 11, in r²SCAN's first supercell. The median of those falls was 0.4 eV (17% of the gap), and the largest 1.9 eV. Counting unstable charges too, 27 of 424 states fell by over 0.1 eV. This record's values include no such further random structures.", "At a charge of +1, the stage with random starts replaced the search's earlier state, for a gain of under 0.5 eV. That earlier state may not have gone on to any larger supercell or hybrid, where it could be the lower. ", "To scale any error here, 0.1 eV is 3.2% of this crystal's gap in HSE06. The tests and other runs of ours that the methods' notes cite mostly used earlier builds of the programs."], "on r²SCAN": ["Aligned by the mean electrostatic potential, HSE06's valence-band top lies 0.48 eV below r²SCAN's, and its conduction-band bottom 0.05 eV above r²SCAN's, whose gap is 2.61 eV with the supercell's settings. Unless it is said below, a deep level stays put while those edges move, so its depth changes by that edge's shift.", "With r²SCAN, VASP also relaxed the states that are stable or nearly so in a larger supercell, of 184 atoms whose images lie 13.0 Å apart, and corrected them likewise. That changed their energies by −0.20 eV at +5, −0.19 eV at +4, −0.09 eV at +3, −0.07 eV at +2, +0.07 eV at +1, −0.08 eV at 0 and −0.17 eV at −1. The results include those changes, while the structures and the relaxation that follows a capture are the first cell's. Any other charge takes the change of the nearest one that was repeated. Counting from the valence-band top, the first cell alone gave (+5/+4) at 0.03 eV; (+4/+3) at 0.54 eV; (+3/+2) at 1.24 eV; (+2/+1) at 1.96 eV; (+1/−1) at 2.73 eV. A still larger cell might move (+2/+1) and (+1/−1) by up to as much again, either way.", "The level (+1/−1) takes more than one electron at once, but there the charge 0 lies 0.00 eV higher, so near that a negative U isn't shown.", "At a charge of −1, it has 5 C at 2.42 to 2.82 Å and 5 Si at 2.51 to 2.77 Å, where C had 4 Si at 1.89 Å, and lies 0.9 Å off the site, and 2 Si atoms have moved 1.0 Å away from the defect's site. At a charge of +1, it has 5 Si at 2.36 to 2.82 Å and 3 C at 2.40 to 2.64 Å, where C had 4 Si at 1.89 Å, and lies 0.9 Å off the site, and one Si atom has moved 1.2 Å away from the defect's site. At a charge of +2, with one unpaired electron and 40% of the atoms' spin on one Y, it has 4 Si at 2.34 to 2.68 Å and 4 C at 2.45 to 2.73 Å, where C had 4 Si at 1.89 Å, and lies 1.0 Å off the site, and one Si atom has moved 1.2 Å away from the defect's site. At a charge of +3, it has 6 Si at 2.37 to 2.87 Å and 4 C at 2.42 to 2.71 Å, where C had 4 Si at 1.89 Å, and lies 1.0 Å off the site, and one Si atom has moved 1.2 Å away from the defect's site. At a charge of +4, with one unpaired electron and 70% of the atoms' spin on one Si and one Y, it has 4 C at 2.49 to 2.54 Å and 6 Si at 2.51 to 2.85 Å, where C had 4 Si at 1.89 Å, and lies 1.0 Å off the site, and 2 Si atoms have moved 1.0 to 1.1 Å away from the defect's site.", "At a charge of −1 the defect can capture a hole from the valence-band top, which frees 2.61 eV. The atoms then move, by 0.8 amu^½ Å in mass-weighted distance, and give 0.26 eV to phonons, so the emission peaks at 2.34 eV. Of that relaxation, 0.08 eV is the correction for the cell's size, mostly for the ions' polarisation beyond it. The motion and its forces are only those within the cell. By the forces that set off that motion, the phonons' mean energy is 73 meV, and so the Huang–Rhys factor is 3.6. That makes the band 0.33 eV wide at half its height in the cold, and 0.35 eV at 300 K. The two states' parabolas cross 5.2 eV up, which is the classical barrier to capture without light. Any error in HSE06's gap passes into these energies. This capture is at the level (0/−1), 2.61 eV above the valence-band top and 0.53 eV below the conduction-band bottom. That isn't among the levels above, since the state at a charge of 0 misses being stable by 0.00 eV where it comes nearest. In that state, with one unpaired electron and 47% of the atoms' spin on two Si, it has 5 C at 2.44 to 2.86 Å and 5 Si at 2.48 to 2.78 Å, where C had 4 Si at 1.89 Å, and lies 0.9 Å off the site, and 2 Si atoms have moved 1.0 Å away from the defect's site. Stiff modes rule the phonons' mean energy, so the Huang–Rhys factor is a lower bound. In our tests of an earlier version of this method in GaN, emission peaks were 0.15 to 0.9 eV too low, or 4 to 26% of its gap.", "That near the valence-band top, and at so high a charge, (+5/+4) may not lie in the gap at all, given the error of the correction for the cell's size. At a charge of +5 the correction for the cell's size is 4.7 eV. It takes the charge as a point, and hasn't been tested here at so high a charge, so what rests on that state is less sure than usual.", "The supercell's shape and volume were held, and the strain around this Y reaches its images, so the formation energies may be too high or too low.", "The size correction reaches 4.7 eV in the first supercell, so the energy at a charge of +5, +4 and +3 is less sure. The level (+5/+4) lies inside r²SCAN's own valence band, and would leave the gap if it moved with that edge to HSE06's. Its structure at a charge of +5 isn't described here, and may differ by bonds that are broken or made. Where Y has a partly filled d shell, its levels are less sure, since r²SCAN misplaces such a shell. HSE06 often makes so wide a gap too narrow, by a few tenths of an eV or, in the widest, by over 2 eV, so levels may lie further from one edge or both than is given, and one just inside the true gap may be missed. The edges' error also passes into the formation energies of charged states, and of those with a shallow or localised carrier.", "The chemical potentials rest on energies at 0 K in r²SCAN, by our DFT code, of the elements, the host and any competing phases, each relaxed within its symmetry and searched for lower magnetic states in small cells. Those phases were picked from lists of known and predicted crystals by earlier calculations and learned potentials' estimates, so one may have been missed. Unmeasured cells that seem to be only the host with a little of the guest weren't counted.", "The formation energy depends only on the difference between the two chemical potentials, and other pairs may give the same."], "on HSE06": ["Our DFT code then relaxed the perfect cell and eight of the defect's structures in HSE06, on the same lattice. The perfect cell's atoms hardly moved. The valence-band top and the gap of 3.14 eV are HSE06's by our DFT code for the crystal's own cell, whose atoms were relaxed likewise, but on a k-mesh and with its symmetry kept. That hardly changed the gap.", "At each structure's end our DFT code searched for a lower electronic state, with the net spin free. The atoms were held in that search, so it can miss a state that is lower only once they have moved. For the states that count it found none more than 0.03 eV lower.", "With r²SCAN, VASP also relaxed the states that are stable or nearly so in a larger supercell, of 184 atoms whose images lie 13.0 Å apart, and corrected them likewise. That changed their energies by −0.20 eV at +5, −0.19 eV at +4, −0.09 eV at +3, −0.07 eV at +2, +0.07 eV at +1, −0.08 eV at 0 and −0.17 eV at −1. HSE06 wasn't run in that cell, and its energies at those charges are given the same changes. A still larger cell might move a level by up to as much again, either way. Any other charge takes the change of the nearest one that was repeated.", "As the Fermi level rises through the gap, the defect's charge goes from +5 to +4, then +3, then +2, then +1, then −1. (+5/+4) lies 0.02 eV above the valence-band top and 3.12 eV below the conduction-band bottom. (+4/+3) lies 0.50 eV above the valence-band top and 2.64 eV below the conduction-band bottom. (+3/+2) lies 1.22 eV above the valence-band top and 1.92 eV below the conduction-band bottom. (+2/+1) lies 1.96 eV above the valence-band top and 1.18 eV below the conduction-band bottom. (+1/−1) lies 2.54 eV above the valence-band top and 0.60 eV below the conduction-band bottom. It takes more than one electron at once, but there the charge 0 lies 0.07 eV higher, so near that a negative U isn't shown.", "Counting from the valence-band top, the study from r²SCAN's energies, in the same gap, has (+5/+4) at 0.03 eV; (+4/+3) at 0.63 eV; (+3/+2) at 1.27 eV; (+2/+1) at 2.10 eV; (+1/−1) at 2.61 eV.", "At a charge of −1, it has 5 C at 2.41 to 2.82 Å and 5 Si at 2.52 to 2.77 Å, where C had 4 Si at 1.89 Å, and lies 0.9 Å off the site, and 2 Si atoms have moved 1.0 Å away from the defect's site. At a charge of +1, it has 5 Si at 2.36 to 2.80 Å and 4 C at 2.39 to 2.85 Å, where C had 4 Si at 1.89 Å, and lies 1.0 Å off the site, and one Si atom has moved 1.2 Å away from the defect's site. At a charge of +2, with one unpaired electron and 61% of the atoms' spin on one Y and two Si, it has 6 Si at 2.36 to 2.87 Å and 4 C at 2.44 to 2.70 Å, where C had 4 Si at 1.89 Å, and lies 1.0 Å off the site, and one Si atom has moved 1.2 Å away from the defect's site. At a charge of +3, it has 6 Si at 2.36 to 2.86 Å and 4 C at 2.42 to 2.70 Å, where C had 4 Si at 1.89 Å, and lies 1.0 Å off the site, and one Si atom has moved 1.2 Å away from the defect's site. At a charge of +4, with one unpaired electron and 45% of the atoms' spin on one Si and one Y, it has 4 C at 2.46 to 2.53 Å and 6 Si at 2.52 to 2.83 Å, where C had 4 Si at 1.89 Å, and lies 1.0 Å off the site, and 2 Si atoms have moved 1.0 to 1.1 Å away from the defect's site.", "The defect's own relaxation in HSE06 gained 0.02 eV at +5, 0.03 eV at +4, 0.01 eV at +3, 0.02 eV at +2, 0.02 eV at +1, 0.02 eV at 0 and 0.02 eV at −1.", "The following capture's numbers are only for information, and aren't settled, since one of its two states isn't counted as stable. At a charge of −1 the defect can capture a hole from the valence-band top, which frees 2.47 eV. The atoms then move, by 0.8 amu^½ Å in mass-weighted distance, and give 0.25 eV to phonons, so the emission peaks at 2.22 eV. Of that relaxation, 0.08 eV is the correction for the cell's size, mostly for the ions' polarisation beyond it. The motion and its forces are only those within the cell. By the forces that set off that motion, the phonons' mean energy is 78 meV, and so the Huang–Rhys factor is 3.2. That makes the band 0.33 eV wide at half its height in the cold, and 0.35 eV at 300 K. The two states' parabolas cross 4.9 eV up, which is the classical barrier to capture without light. Any error in HSE06's gap passes into these energies. This capture is at the level (0/−1), 2.47 eV above the valence-band top and 0.67 eV below the conduction-band bottom. That isn't among the levels above, since the state at a charge of 0 misses being stable by 0.07 eV where it comes nearest. In that state, with one unpaired electron and 33% of the atoms' spin on two Si, it has 5 C at 2.42 to 2.84 Å and 5 Si at 2.49 to 2.76 Å, where C had 4 Si at 1.89 Å, and lies 1.0 Å off the site, and 2 Si atoms have moved 1.0 Å away from the defect's site.", "That near the valence-band top, and at so high a charge, (+5/+4) may not lie in the gap at all, given the error of the correction for the cell's size. At a charge of +5 the correction for the cell's size is 4.5 eV. It takes the charge as a point, and hasn't been tested here at so high a charge, so what rests on that state is less sure than usual.", "HSE06 often makes so wide a gap too narrow, by a few tenths of an eV or, in the widest, by over 2 eV, so levels may lie further from one edge or both than is given, and one just inside the true gap may be missed."], "on DD-RSH-CAM": ["Our DFT code then relaxed the perfect cell and eight of the defect's structures in DD-RSH-CAM, on the same lattice. The perfect cell's atoms hardly moved. The valence-band top and the gap of 3.34 eV are DD-RSH-CAM's by our DFT code for the crystal's own cell, whose atoms were relaxed likewise, but on a k-mesh and with its symmetry kept. That hardly changed the gap. DD-RSH-CAM's share of exact exchange falls from 100% at short range to 15% at long range, which is the inverse of the crystal's electronic permittivity, and is half way between at 0.3 Å.", "At each structure's end our DFT code searched for a lower electronic state, with the net spin free. The atoms were held in that search, so it can miss a state that is lower only once they have moved. For the states that count it found none more than 0.03 eV lower.", "With r²SCAN, VASP also relaxed the states that are stable or nearly so in a larger supercell, of 184 atoms whose images lie 13.0 Å apart, and corrected them likewise. That changed their energies by −0.20 eV at +5, −0.19 eV at +4, −0.09 eV at +3, −0.07 eV at +2, +0.07 eV at +1, −0.08 eV at 0 and −0.17 eV at −1. DD-RSH-CAM wasn't run in that cell, and its energies at those charges are given the same changes. A still larger cell might move a level by up to as much again, either way. Any other charge takes the change of the nearest one that was repeated.", "As the Fermi level rises through the gap, the defect's charge goes from +5 to +4, then +3, then +2, then +1, then −1. (+5/+4) lies 0.14 eV above the valence-band top and 3.20 eV below the conduction-band bottom. (+4/+3) lies 0.63 eV above the valence-band top and 2.71 eV below the conduction-band bottom. (+3/+2) lies 1.36 eV above the valence-band top and 1.98 eV below the conduction-band bottom. (+2/+1) lies 2.08 eV above the valence-band top and 1.26 eV below the conduction-band bottom. (+1/−1) lies 2.66 eV above the valence-band top and 0.68 eV below the conduction-band bottom. It takes more than one electron at once, but there the charge 0 lies 0.05 eV higher, so near that a negative U isn't shown.", "Counting from the valence-band top, the study from r²SCAN's energies, in HSE06's gap of 3.1 eV, has (+5/+4) at 0.03 eV; (+4/+3) at 0.63 eV; (+3/+2) at 1.27 eV; (+2/+1) at 2.10 eV; (+1/−1) at 2.61 eV. That puts (+5/+4) 3.11 eV, (+4/+3) 2.51 eV, (+3/+2) 1.87 eV, (+2/+1) 1.04 eV and (+1/−1) 0.53 eV below HSE06's conduction-band bottom.", "At a charge of −1, it has 5 C at 2.41 to 2.82 Å and 5 Si at 2.52 to 2.76 Å, where C had 4 Si at 1.89 Å, and lies 0.9 Å off the site, and 2 Si atoms have moved 1.0 Å away from the defect's site. At a charge of +1, it has 5 Si at 2.35 to 2.82 Å and 4 C at 2.41 to 2.86 Å, where C had 4 Si at 1.89 Å, and lies 0.9 Å off the site, and one Si atom has moved 1.2 Å away from the defect's site. At a charge of +2, with one unpaired electron and 60% of the atoms' spin on one Y and two Si, it has 6 Si at 2.36 to 2.87 Å and 4 C at 2.44 to 2.71 Å, where C had 4 Si at 1.89 Å, and lies 1.0 Å off the site, and one Si atom has moved 1.2 Å away from the defect's site. At a charge of +3, it has 6 Si at 2.36 to 2.86 Å and 4 C at 2.42 to 2.70 Å, where C had 4 Si at 1.89 Å, and lies 1.0 Å off the site, and one Si atom has moved 1.2 Å away from the defect's site. At a charge of +4, with one unpaired electron and 44% of the atoms' spin on one Si and one Y, it has 4 C at 2.46 to 2.53 Å and 6 Si at 2.52 to 2.83 Å, where C had 4 Si at 1.89 Å, and lies 1.0 Å off the site, and 2 Si atoms have moved 1.0 to 1.1 Å away from the defect's site.", "The defect's own relaxation in DD-RSH-CAM gained 0.02 eV at +5, 0.03 eV at +4, 0.01 eV at +3, 0.02 eV at +2, 0.02 eV at +1, 0.02 eV at 0 and 0.02 eV at −1.", "The following capture's numbers are only for information, and aren't settled, since one of its two states isn't counted as stable. At a charge of −1 the defect can capture a hole from the valence-band top, which frees 2.61 eV. The atoms then move, by 0.7 amu^½ Å in mass-weighted distance, and give 0.24 eV to phonons, so the emission peaks at 2.37 eV. Of that relaxation, 0.08 eV is the correction for the cell's size, mostly for the ions' polarisation beyond it. The motion and its forces are only those within the cell. By the forces that set off that motion, the phonons' mean energy is 79 meV, and so the Huang–Rhys factor is 3.1. That makes the band 0.32 eV wide at half its height in the cold, and 0.34 eV at 300 K. The two states' parabolas cross 5.8 eV up, which is the classical barrier to capture without light. Any error in DD-RSH-CAM's gap passes into these energies. This capture is at the level (0/−1), 2.61 eV above the valence-band top and 0.73 eV below the conduction-band bottom. That isn't among the levels above, since the state at a charge of 0 misses being stable by 0.05 eV where it comes nearest. In that state, with one unpaired electron and 32% of the atoms' spin on two Si, it has 5 C at 2.44 to 2.85 Å and 5 Si at 2.50 to 2.78 Å, where C had 4 Si at 1.89 Å, and lies 0.9 Å off the site, and 2 Si atoms have moved 1.0 Å away from the defect's site.", "That near the valence-band top, and at so high a charge, (+5/+4) may not lie in the gap at all, given the error of the correction for the cell's size. At a charge of +5 the correction for the cell's size is 4.5 eV. It takes the charge as a point, and hasn't been tested here at so high a charge, so what rests on that state is less sure than usual."]}, "run_times": ["HSE06 single point, with a search for lower states, in our DFT code (96 atoms): 147 s on 8 vCPUs (AMD EPYC).", "HSE06 relaxation, with a search for lower states, in our DFT code (96 atoms): 65 s on 8 vCPUs (AMD EPYC).", "HSE06 band edges of the host in our DFT code, 2 runs (8 atoms): 6 to 9 s each on 16 vCPUs (AMD EPYC).", "HSE06 relaxation of the host's own cell in our DFT code (8 atoms): 11 s on 8 vCPUs (AMD EPYC).", "HSE06 relaxation, with a search for lower states, in our DFT code, 8 runs (96 atoms): 13 to 31 s each on one H200.", "DD-RSH-CAM single point, with a search for lower states, in our DFT code (96 atoms): 237 s on 8 vCPUs (AMD EPYC).", "DD-RSH-CAM relaxation, with a search for lower states, in our DFT code (96 atoms): 75 s on 8 vCPUs (AMD EPYC).", "DD-RSH-CAM band edges of the host in our DFT code, 2 runs (8 atoms): 7 to 9 s each on 16 vCPUs (AMD EPYC).", "DD-RSH-CAM relaxation of the host's own cell in our DFT code (8 atoms): 19 s on 8 vCPUs (AMD EPYC).", "DD-RSH-CAM relaxation, with a search for lower states, in our DFT code, 8 runs (96 atoms): 19 to 45 s each on one H200.", "HSE06 single point, with a search for lower states, in our DFT code (96 atoms): 13 s on one H200.", "DD-RSH-CAM single point, with a search for lower states, in our DFT code (96 atoms): 20 s on one H200.", "HSE06 single point of a reference in our DFT code, 2 runs (2 to 4 atoms): 16 to 70 s each on 8 vCPUs (AMD EPYC, Intel Xeon).", "r²SCAN single point, with a search for lower states, in our DFT code, 7 runs (96 atoms): 39 to 124 s each on 8 vCPUs (AMD EPYC, Intel Xeon).", "r²SCAN single point of a reference in our DFT code, 2 runs (2 to 4 atoms): 4 to 26 s each on 8 vCPUs (AMD EPYC, Intel Xeon).", "G₀W₀ of the host in our DFT code (8 atoms): 7 s on 16 vCPUs (AMD EPYC).", "G₀W₀ of a doped supercell in our DFT code, 3 runs (96 atoms): 39 to 40 s each on 16 vCPUs (AMD EPYC, Intel Xeon)."]}